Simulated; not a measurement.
{"formula": "Bi3ScO6", "space_group": "R-3", "property": "Seebeck coefficient against doping and temperature", "of": {"carriers": "electrons"}, "method": {"name": "Boltzmann equation at a constant relaxation time, on HSE06's bands with spin–orbit coupling, as our own script fitted them to its levels and r²SCAN's", "program": "The DFT code and BoltzTraP2 26.3.1", "known_error": "In our only tests with gaps over 1 eV in r²SCAN, on three oxides and TiCoSb, whose gaps reach 2.2 eV, it fell short of all 14 measured coefficients, typically by a third."}, "notes": ["BoltzTraP2 interpolated the bands from 101 k-points that symmetry leaves distinct, and misses further points near the edges by about 1 meV.", "Each mass is that of one parabolic band with as many electrons and the same conductivity or Seebeck coefficient.", "The values without an axis are for grains of all orientations side by side.", "While one sign of carrier conducts, the coefficient depends on how the relaxation time changes with energy, and not on its length. The second set of values has scattering in proportion to the density of states, which in doped crystals missed measurements by more, nearly always falling short, and sometimes had the wrong sign.", "The highest power factor is sought among the dopings of 10¹⁷ to 10²¹ per cm³ that give the coefficient the carriers' own sign, and leave the Fermi level within 0.5 eV of the gap.", "Doping only moves the Fermi level in the static crystal's bands, which is crude at 10²¹ per cm³. Phonon drag and polarons are left out, and whether the crystal can be so doped or so heated isn't calculated.", "The remaining notes are on the crystal's structure and ground state.", "With spin–orbit coupling a gap in r²SCAN is usually too narrow, so it needn't be nearer the real one than the gap without."], "values": {"net_doping_per_cm3": [1e+18, 1e+19, 1e+20, 1e+21], "seebeck_coefficient_microvolt_per_K": {"300 K": [-586, -388, -197, -64], "600 K": [-676, -478, -282, -108], "900 K": [-724, -525, -328, -141]}, "seebeck_coefficient_with_scattering_by_density_of_states_microvolt_per_K": {"300 K": [-538, -340, -147, -13], "600 K": [-611, -413, -217, -54], "900 K": [-663, -465, -268, -90]}, "seebeck_coefficient_by_axis_microvolt_per_K": {"a": {"300 K": [-586, -388, -196, -64], "600 K": [-676, -478, -282, -110], "900 K": [-725, -527, -330, -144]}, "c": {"300 K": [-588, -391, -200, -64], "600 K": [-676, -478, -282, -102], "900 K": [-719, -521, -323, -132]}}, "conductivity_over_relaxation_time_1e18_per_ohm_m_s": {"300 K": [0.015, 0.15, 1.6, 12], "600 K": [0.013, 0.13, 1.3, 10], "900 K": [0.011, 0.11, 1.1, 8.8]}, "conductivity_over_relaxation_time_by_axis_1e18_per_ohm_m_s": {"a": {"300 K": [0.018, 0.18, 1.8, 14], "600 K": [0.015, 0.15, 1.5, 12], "900 K": [0.012, 0.12, 1.2, 10]}, "c": {"300 K": [0.011, 0.11, 1.1, 9.1], "600 K": [0.0096, 0.096, 0.94, 7.5], "900 K": [0.0077, 0.076, 0.75, 6.1]}}, "fermi_level_above_the_conduction_band_bottom_eV": {"300 K": [-0.11, -0.05, 0.02, 0.15], "600 K": [-0.28, -0.16, -0.04, 0.13], "900 K": [-0.48, -0.3, -0.12, 0.09]}, "conductivity_mass_in_electron_masses": {"300 K": [1.8, 1.8, 1.8, 2.3], "600 K": [2.1, 2.1, 2.2, 2.7], "900 K": [2.6, 2.6, 2.7, 3.2]}, "seebeck_mass_in_electron_masses": {"300 K": [2.1, 2.0, 2.0, 2.2], "600 K": [2.1, 2.1, 2.1, 2.0], "900 K": [2.0, 2.0, 2.0, 1.9]}, "highest_power_factor_over_relaxation_time_1e10_W_per_m_K2_s": {"300 K": 6.7, "600 K": 14, "900 K": 19}, "doping_at_that_power_factor_per_cm3": {"300 K": 3e+20, "600 K": 4e+20, "900 K": 6e+20}, "seebeck_coefficient_at_that_power_factor_microvolt_per_K": {"300 K": -127, "600 K": -165, "900 K": -180}, "gap_of_these_bands_eV": 3.22}, "structure": {"cell": {"a": 10.219, "c": 10.647}, "sites": [["Bi", "18f", 0.0488, 0.2577, 0.2023], ["Sc", "3a", 0, 0, 0], ["Sc", "3b", 0, 0, 0.5], ["O", "18f", 0.0213, 0.1723, 0.8767], ["O", "18f", 0.0533, 0.1965, 0.3928]], "relaxed_in": "r²SCAN", "starting_structure": "a calculated one from the Alexandria database"}, "ground_state": {"method": "r²SCAN", "program": "dft", "energy_above_hull_meV_per_atom": 59, "magnetic_order": "none"}, "notes_on_the_results": {"notes": ["The bands are r²SCAN's, corrected by a fit to HSE06's own levels at 36 k-points. Near the edges the fit misses a point that is left out of it by about 4 meV, on average.", "The bands have a gap of 3.22 eV, against a gap of 2.56 eV in r²SCAN with spin–orbit coupling.", "Within 0.3 eV of their bottom, the conduction bands have minima at the zone-boundary point k = (0, 1, 0.5) (one valley). Here k is in the reciprocal axes of the conventional cell. Valleys with a barrier of under 15 meV between them count as one.", "The remaining notes are on the crystal's structure and ground state.", "Without spin–orbit coupling, a wide gap in r²SCAN of an oxide of Bi is typically within about 10% of the measured edge of absorption."]}, "run_times": {"this_property": ["r²SCAN+SOC single point with band energies, 5 runs (20 atoms, 54 k-points): from 14 s (bands at 6 k-points) to 39 s (bands at 49 k-points) on 16 vCPUs (AMD EPYC), summing to 2.2 min.", "Gaussian-process model of a hybrid's correction to the bands, 3 runs: 1 to 2 s each on 4 vCPUs (AMD EPYC), summing to 5 s.", "HSE06+SOC single point with band energies, 5 runs (20 atoms, 3×3×3 k-mesh, bands at 6 k-points, light settings): 1.9 to 2.2 min each on 32 vCPUs (AMD EPYC), summing to 10 min.", "BoltzTraP2, band interpolation and Boltzmann transport (20 atoms, 10 bands, 101 irreducible k-points): 4 s on 4 vCPUs (AMD EPYC).", "BoltzTraP2, band interpolation and search for valleys (20 atoms, 10 bands, 101 irreducible k-points): 2 s on 4 vCPUs (AMD EPYC).", "Together these used 6.1 vCPU-hours."]}}